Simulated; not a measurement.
{"material": "TiAl on F-terminated diamond(111)", "family": "contacts to diamond", "design": {"semiconductor": "diamond", "face": "(111)", "contact": "TiAl", "termination": "F"}, "name": "TiAl on F-terminated diamond(111)", "semiconductor": "diamond", "semiconductor_face": "(111)", "contact": "TiAl", "contact_structure": "L1₀", "contact_space_group": "P4/mmm", "spin": "none, so any magnetic order is left out", "terminating_element": "F", "segregated_element": null, "method": "Periodic cells of alternating semiconductor and contact, each with two interfaces and its own orientation of the contact, which takes the strain. The learned potential PET-MAD chose each cell's endings and arrangement. Our DFT code then relaxed all but the semiconductor's middle in r²SCAN (PAW, 480 eV). A barrier joins r²SCAN's Fermi level to the bulk's HSE06 band edges through the electrostatic potential in that middle, with spin–orbit coupling in the valence edge. It and the interface energy are means of the cell's two interfaces. The interface energy is against the bulk semiconductor and the strained contact, whose strain energy is the learned potential's, at the chemical potentials given, which are in the middle of any range that is left free, and against the pure element for any added atoms. That with no reservoir has each cell at the potentials that favour it least, of those that the two crystals allow. A relaxation has settled once its forces are under 0.12 eV/Å and the next step promises under 0.03 eV, or once they are under 0.35 eV/Å and two steps have gained under 0.03 eV.", "check_against_measurements": {"summary": "This method failed its comparison with measurements on such contacts. Against published hole barriers of 38 contacts on bare or terminated diamond, it was 0.62 eV off (root mean square), and 0.31 eV too high on average. The difference between two contacts or terminations was 0.66 eV off, which ties with the 0.67 eV of predicting none. Compounds and interface energies are unchecked. That comparison came before terminated faces were made to keep their order, and a rerun of most of those cases was no better. The calculated gap is 5.30 eV, against a measured 5.47 (as quoted by Baumann and Nemanich, Journal of Applied Physics 83, 2072, 1998). So these values are this method's, and aren't known to be a real contact's.", "properties": {}}, "notes": ["the interface energy includes the added atoms' binding, against their own gas or crystal, so it can be negative", "every interface is clean and at 0 K; the search lets the outer 3 to 4 Å of each crystal mix, which for a reactive metal can take up most or all of the contact, as that may be only 11 Å thick", "the search is short and can miss the lowest arrangement, and the barriers have no image lowering or band bending", "the k-mesh is shifted to leave out the zone's centre, so states at a band's very edge aren't sampled; a negative barrier means that the Fermi level lies in the band, and its size is rough", "VASP supplied the band edges' small steps from the k-mesh to the true extrema, and the spin–orbit shift", "each face has one terminating atom for each of its outer atoms, and the search favoured arrangements that keep that layer on it under the contact"], "electron_barrier_eV": 0.74, "hole_barrier_eV": 4.56, "hse06_band_gap_eV": 5.3, "interface_energy_J_per_m2": -4.02, "interface_energy_with_no_reservoir_J_per_m2": -3.8, "values_are": "means over the cells", "cells_without_a_result": 0, "barrier_standard_error_eV": 0.13, "barrier_standard_error_is": "from the 0.23 eV by which such a contact's cells usually scatter", "chemical_potentials_against_the_elements_eV": {"C": 0.0, "Ti": -0.45, "Al": -0.45}, "cells": [{"contact_face": "(111)", "contact_strains_percent": [3.4, 1.9], "area_angstrom2": 43.9, "formula": "C144Al18F16Ti18", "electron_barrier_eV": 0.88, "hole_barrier_eV": 4.42, "interface_energy_J_per_m2": -3.91, "k_mesh": [6, 4, 1], "largest_force_eV_per_angstrom": 0.252, "relaxation_settled": true, "thickest_mixed_layer_angstrom": 0.0, "contact_atoms": 36, "contact_atoms_over_3.6_angstrom_from_the_semiconductors": 36, "structure_from_the_learned_potential": {"lattice_angstrom": [[5.035, 0.0, 0.0], [0.0, 8.722, 0.0], [-2.166, -3.732, 36.153]], "species": ["Al", "Al", "Al", "Ti", "Ti", "Ti", "Al", "Al", "Al", "Ti", "Ti", "Ti", "F", "F", "F", "F", "F", "F", "F", "F", "C", "C", "C", "C", "C", "C", "C", "C", "C", "C", "C", "C", "C", "C", "C", "C", "C", "C", "C", "C", "C", "C", "C", "C", "C", "C", "C", "C", "C", "C", "C", "C", "C", "C", "C", "C", "C", "C", "C", "C", "C", "C", "C", "C", "C", "C", "C", "C", "C", "C", "C", "C", "C", "C", "C", "C", "C", "C", "C", "C", "C", "C", "C", "C", "C", "C", "C", "C", "C", "C", "C", "C", "C", "C", "C", "C", "C", "C", "C", "C", "C", "C", "C", "C", "C", "C", "C", "C", "C", "C", "C", "C", "C", "C", "C", "C", "C", "C", "C", "C", "C", "C", "C", "C", "C", "C", "C", "C", "C", "C", "C", "C", "C", "C", "C", "C", "C", "C", "C", "C", "C", "C", "C", "C", "C", "C", "C", "C", "C", "C", "C", "C", "C", "C", "C", "C", "C", "C", "C", "C", "C", "C", "C", "C", "F", "F", "F", "F", "F", "F", "F", "F", "Ti", "Ti", "Ti", "Al", "Al", "Al", "Ti", "Ti", "Ti", "Al", "Al", "Al", "Al", "Al", "Al", "Ti", "Ti", "Ti", "Al", "Al", "Al", "Ti", "Ti", "Ti"], "cartesian_positions_angstrom": [[0.306, 3.068, -14.634], [0.31, 0.156, -14.631], [0.312, 5.974, -14.629], [2.865, 7.423, -14.659], [2.852, 1.608, -14.662], [2.854, 4.516, -14.66], [1.878, 0.156, -12.445], [1.882, 3.065, -12.442], [1.883, 5.973, -12.44], [4.436, 1.606, -12.364], [4.434, 4.527, -12.354], [4.444, 7.419, -12.334], [5.029, 7.269, -9.886], [3.776, 5.078, -9.875], [-0.0, 2.907, -9.867], [3.784, 0.74, -9.868], [2.513, 7.264, -9.85], [1.261, 5.079, -9.852], [2.517, 2.904, -9.838], [1.273, 0.732, -9.841], [5.027, 7.266, -8.472], [2.517, 7.263, -8.459], [3.777, 5.08, -8.467], [3.778, 0.73, -8.458], [5.035, 2.903, -8.462], [1.259, 5.08, -8.459], [1.263, 0.727, -8.451], [2.519, 2.902, -8.448], [1.255, 7.993, -7.977], [3.776, 7.995, -7.978], [5.036, 1.452, -7.97], [-0.001, 5.812, -7.984], [2.517, 5.81, -7.977], [2.519, 1.45, -7.966], [1.26, 3.629, -7.972], [3.78, 3.628, -7.973], [1.257, 7.991, -6.425], [3.776, 7.995, -6.424], [5.04, 1.452, -6.418], [5.037, 5.814, -6.427], [2.52, 5.81, -6.426], [2.518, 1.451, -6.417], [1.255, 3.628, -6.418], [3.777, 3.632, -6.42], [1.262, 2.176, -5.906], [1.264, 6.538, -5.914], [2.516, 8.719, -5.912], [3.777, 6.54, -5.912], [2.516, 4.359, -5.916], [5.034, 4.359, -5.907], [5.037, 8.718, -5.91], [3.779, 2.175, -5.908], [3.779, 2.176, -4.366], [-0.0, 8.719, -4.369], [1.26, 6.54, -4.371], [1.26, 2.174, -4.367], [3.778, 6.539, -4.368], [2.518, 4.358, -4.371], [-0.003, 4.358, -4.368], [2.514, 8.717, -4.369], [3.776, 5.086, -3.853], [1.256, 5.085, -3.859], [0.001, 7.267, -3.856], [3.776, 0.721, -3.854], [2.519, 7.265, -3.852], [1.257, 0.722, -3.853], [0.003, 2.904, -3.856], [2.518, 2.902, -3.856], [3.777, 5.088, -2.313], [1.259, 5.088, -2.313], [0.0, 7.268, -2.313], [3.777, 0.727, -2.313], [2.518, 7.268, -2.313], [1.259, 0.727, -2.313], [0.0, 2.907, -2.313], [2.518, 2.907, -2.313], [0.0, 5.814, -1.799], [2.518, 5.814, -1.799], [1.259, 7.995, -1.799], [0.0, 1.454, -1.799], [3.777, 7.995, -1.799], [2.518, 1.454, -1.799], [1.259, 3.634, -1.799], [3.777, 3.634, -1.799], [0.0, 5.814, -0.257], [2.518, 5.814, -0.257], [1.259, 7.995, -0.257], [0.0, 1.454, -0.257], [3.777, 7.995, -0.257], [2.518, 1.454, -0.257], [1.259, 3.634, -0.257], [3.777, 3.634, -0.257], [1.259, 6.541, 0.257], [3.777, 6.541, 0.257], [2.518, 8.722, 0.257], [1.259, 2.18, 0.257], [0.0, 0.0, 0.257], [3.777, 2.18, 0.257], [2.518, 4.361, 0.257], [0.0, 4.361, 0.257], [1.259, 6.541, 1.799], [3.777, 6.541, 1.799], [2.518, 8.722, 1.799], [1.259, 2.18, 1.799], [0.0, 0.0, 1.799], [3.777, 2.18, 1.799], [2.518, 4.361, 1.799], [0.0, 4.361, 1.799], [2.518, 7.268, 2.313], [0.0, 7.268, 2.313], [3.777, 0.727, 2.313], [2.518, 2.907, 2.313], [1.259, 0.727, 2.313], [0.0, 2.907, 2.313], [3.777, 5.088, 2.313], [1.259, 5.088, 2.313], [2.514, 7.271, 3.855], [-0.001, 7.271, 3.856], [3.773, 0.731, 3.855], [2.514, 2.908, 3.855], [1.256, 0.731, 3.857], [-0.004, 2.909, 3.854], [3.772, 5.089, 3.854], [1.254, 5.088, 3.854], [2.513, 5.816, 4.362], [-0.002, 1.455, 4.362], [1.255, 3.635, 4.363], [3.774, 7.998, 4.365], [1.257, 8.0, 4.363], [3.773, 3.635, 4.364], [2.516, 1.455, 4.365], [5.03, 5.816, 4.362], [5.032, 1.458, 5.905], [3.774, 3.635, 5.906], [5.03, 5.819, 5.903], [2.516, 1.456, 5.909], [2.514, 5.818, 5.903], [1.254, 3.639, 5.903], [1.257, 8.0, 5.905], [3.773, 7.999, 5.907], [1.256, 2.187, 6.414], [1.255, 6.546, 6.41], [5.033, 0.003, 6.416], [-0.004, 4.365, 6.41], [2.517, 0.004, 6.419], [2.516, 4.364, 6.41], [3.776, 2.182, 6.417], [3.773, 6.545, 6.414], [2.514, 4.365, 7.959], [-0.004, 4.367, 7.962], [1.256, 6.544, 7.958], [1.252, 2.189, 7.964], [2.518, 0.003, 7.972], [3.771, 2.183, 7.97], [-0.003, 8.726, 7.971], [3.773, 6.543, 7.964], [1.256, 5.092, 8.438], [2.514, 2.914, 8.444], [5.027, 2.916, 8.448], [3.774, 5.09, 8.444], [1.257, 0.735, 8.449], [2.515, 7.269, 8.446], [3.778, 0.731, 8.463], [5.032, 7.268, 8.447], [2.517, 2.919, 9.836], [1.254, 5.093, 9.83], [1.256, 0.736, 9.847], [2.519, 7.265, 9.839], [5.027, 2.911, 9.854], [3.774, 5.094, 9.849], [5.034, 7.264, 9.856], [3.774, 0.732, 9.882], [4.267, 0.774, 12.326], [4.276, 6.598, 12.353], [4.274, 3.678, 12.355], [1.796, 8.052, 12.419], [1.796, 5.14, 12.42], [1.795, 2.23, 12.42], [0.832, 6.598, 14.643], [0.832, 3.69, 14.643], [0.818, 0.783, 14.643], [3.367, 2.235, 14.614], [3.366, 8.055, 14.614], [3.373, 5.146, 14.62], [4.976, 5.146, 16.926], [4.974, 8.054, 16.924], [4.975, 2.24, 16.925], [2.46, 6.598, 16.922], [2.46, 0.784, 16.921], [2.461, 3.691, 16.923], [1.576, 5.147, 19.212], [1.575, 8.055, 19.21], [1.576, 2.24, 19.212], [4.094, 6.599, 19.215], [4.094, 0.784, 19.216], [4.095, 3.691, 19.217]]}, "structure_relaxed_in_r2scan": {"lattice_angstrom": [[5.035, 0.0, 0.0], [0.0, 8.722, 0.0], [-2.168, -3.74, 38.339]], "species": ["Al", "Al", "Al", "Ti", "Ti", "Ti", "Al", "Al", "Al", "Ti", "Ti", "Ti", "F", "F", "F", "F", "F", "F", "F", "F", "C", "C", "C", "C", "C", "C", "C", "C", "C", "C", "C", "C", "C", "C", "C", "C", "C", "C", "C", "C", "C", "C", "C", "C", "C", "C", "C", "C", "C", "C", "C", "C", "C", "C", "C", "C", "C", "C", "C", "C", "C", "C", "C", "C", "C", "C", "C", "C", "C", "C", "C", "C", "C", "C", "C", "C", "C", "C", "C", "C", "C", "C", "C", "C", "C", "C", "C", "C", "C", "C", "C", "C", "C", "C", "C", "C", "C", "C", "C", "C", "C", "C", "C", "C", "C", "C", "C", "C", "C", "C", "C", "C", "C", "C", "C", "C", "C", "C", "C", "C", "C", "C", "C", "C", "C", "C", "C", "C", "C", "C", "C", "C", "C", "C", "C", "C", "C", "C", "C", "C", "C", "C", "C", "C", "C", "C", "C", "C", "C", "C", "C", "C", "C", "C", "C", "C", "C", "C", "C", "C", "C", "C", "C", "C", "F", "F", "F", "F", "F", "F", "F", "F", "Ti", "Ti", "Ti", "Al", "Al", "Al", "Ti", "Ti", "Ti", "Al", "Al", "Al", "Al", "Al", "Al", "Ti", "Ti", "Ti", "Al", "Al", "Al", "Ti", "Ti", "Ti"], "cartesian_positions_angstrom": [[0.312, 3.059, -15.833], [0.312, 0.152, -15.833], [0.312, 5.967, -15.833], [2.832, 7.42, -15.854], [2.832, 1.606, -15.854], [2.832, 4.513, -15.854], [1.876, 0.152, -13.523], [1.877, 3.059, -13.523], [1.876, 5.966, -13.523], [4.417, 1.606, -13.627], [4.417, 4.513, -13.627], [4.417, 7.42, -13.626], [5.035, 7.272, -9.835], [3.773, 5.09, -9.83], [-0.001, 2.904, -9.833], [3.783, 0.721, -9.834], [2.518, 7.27, -9.834], [1.263, 5.081, -9.828], [2.522, 2.914, -9.827], [1.25, 0.732, -9.832], [5.036, 7.267, -8.474], [2.518, 7.268, -8.473], [3.776, 5.088, -8.468], [3.776, 0.728, -8.472], [5.035, 2.906, -8.47], [1.259, 5.089, -8.467], [1.26, 0.728, -8.472], [2.516, 2.907, -8.466], [1.258, 7.994, -7.971], [3.778, 7.994, -7.972], [5.036, 1.453, -7.969], [-0.001, 5.815, -7.966], [2.518, 5.816, -7.966], [2.518, 1.453, -7.964], [1.256, 3.634, -7.966], [3.776, 3.633, -7.967], [1.258, 7.995, -6.425], [3.776, 7.995, -6.424], [5.034, 1.452, -6.422], [5.034, 5.815, -6.419], [2.518, 5.814, -6.419], [2.517, 1.452, -6.418], [1.259, 3.633, -6.42], [3.776, 3.633, -6.419], [1.257, 2.179, -5.907], [1.258, 6.542, -5.908], [2.517, 8.719, -5.908], [3.776, 6.543, -5.91], [2.517, 4.36, -5.907], [5.035, 4.361, -5.909], [5.035, 8.72, -5.91], [3.776, 2.179, -5.908], [3.775, 2.18, -4.367], [-0.001, 8.72, -4.369], [1.259, 6.54, -4.368], [1.258, 2.177, -4.366], [3.776, 6.543, -4.369], [2.518, 4.362, -4.366], [-0.001, 4.36, -4.367], [2.517, 8.722, -4.367], [3.777, 5.09, -3.855], [1.258, 5.088, -3.855], [0.001, 7.267, -3.855], [3.777, 0.725, -3.854], [2.516, 7.268, -3.855], [1.258, 0.724, -3.855], [-0.0, 2.906, -3.855], [2.516, 2.907, -3.855], [3.777, 5.088, -2.313], [1.259, 5.088, -2.313], [0.0, 7.268, -2.313], [3.777, 0.727, -2.313], [2.518, 7.268, -2.313], [1.259, 0.727, -2.313], [0.0, 2.907, -2.313], [2.518, 2.907, -2.313], [0.0, 5.814, -1.799], [2.518, 5.814, -1.799], [1.259, 7.995, -1.799], [0.0, 1.454, -1.799], [3.777, 7.995, -1.799], [2.518, 1.454, -1.799], [1.259, 3.634, -1.799], [3.777, 3.634, -1.799], [0.0, 5.814, -0.257], [2.518, 5.814, -0.257], [1.259, 7.995, -0.257], [0.0, 1.454, -0.257], [3.777, 7.995, -0.257], [2.518, 1.454, -0.257], [1.259, 3.634, -0.257], [3.777, 3.634, -0.257], [1.259, 6.541, 0.257], [3.777, 6.541, 0.257], [2.518, 8.722, 0.257], [1.259, 2.18, 0.257], [0.0, 0.0, 0.257], [3.777, 2.18, 0.257], [2.518, 4.361, 0.257], [0.0, 4.361, 0.257], [1.259, 6.541, 1.799], [3.777, 6.541, 1.799], [2.518, 8.722, 1.799], [1.259, 2.18, 1.799], [0.0, 0.0, 1.799], [3.777, 2.18, 1.799], [2.518, 4.361, 1.799], [0.0, 4.361, 1.799], [2.518, 7.268, 2.313], [0.0, 7.268, 2.313], [3.777, 0.727, 2.313], [2.518, 2.907, 2.313], [1.259, 0.727, 2.313], [0.0, 2.907, 2.313], [3.777, 5.088, 2.313], [1.259, 5.088, 2.313], [2.516, 7.267, 3.854], [0.001, 7.269, 3.853], [3.776, 0.727, 3.852], [2.517, 2.906, 3.853], [1.259, 0.727, 3.855], [0.0, 2.909, 3.853], [3.776, 5.087, 3.854], [1.258, 5.087, 3.853], [2.517, 5.812, 4.365], [-0.001, 1.454, 4.365], [1.26, 3.634, 4.366], [3.777, 7.995, 4.365], [1.259, 7.996, 4.366], [3.776, 3.633, 4.367], [2.518, 1.453, 4.368], [5.035, 5.815, 4.366], [5.035, 1.456, 5.906], [3.778, 3.633, 5.907], [5.034, 5.814, 5.907], [2.517, 1.453, 5.909], [2.518, 5.813, 5.905], [1.256, 3.633, 5.907], [1.258, 7.995, 5.906], [3.777, 7.994, 5.906], [1.258, 2.18, 6.419], [1.259, 6.541, 6.419], [5.035, 0.001, 6.416], [-0.001, 4.362, 6.422], [2.518, -0.002, 6.418], [2.517, 4.36, 6.418], [3.776, 2.18, 6.42], [3.775, 6.541, 6.419], [2.518, 4.36, 7.964], [-0.001, 4.363, 7.967], [1.256, 6.54, 7.967], [1.256, 2.182, 7.965], [2.518, -0.001, 7.965], [3.775, 2.181, 7.966], [-0.002, 8.72, 7.962], [3.778, 6.541, 7.966], [1.259, 5.086, 8.469], [2.515, 2.907, 8.468], [5.034, 2.909, 8.468], [3.774, 5.088, 8.468], [1.257, 0.727, 8.467], [2.518, 7.267, 8.468], [3.776, 0.727, 8.468], [5.034, 7.269, 8.472], [2.521, 2.904, 9.83], [1.253, 5.089, 9.829], [1.263, 0.733, 9.83], [2.52, 7.265, 9.829], [5.037, 2.905, 9.832], [3.774, 5.091, 9.829], [5.046, 7.266, 9.834], [3.766, 0.727, 9.83], [4.318, 0.773, 13.434], [4.319, 6.588, 13.434], [4.319, 3.68, 13.433], [1.824, 8.041, 13.334], [1.825, 5.134, 13.334], [1.824, 2.227, 13.334], [0.868, 6.588, 15.658], [0.868, 3.68, 15.658], [0.868, 0.773, 15.658], [3.388, 2.227, 15.637], [3.388, 8.041, 15.637], [3.388, 5.134, 15.637], [4.998, 5.134, 17.937], [4.998, 8.041, 17.937], [4.998, 2.227, 17.937], [2.485, 6.588, 17.923], [2.485, 0.773, 17.923], [2.485, 3.68, 17.923], [1.568, 5.134, 20.202], [1.568, 8.041, 20.202], [1.568, 2.227, 20.202], [4.081, 6.588, 20.217], [4.081, 0.773, 20.217], [4.081, 3.68, 20.217]]}}, {"contact_face": "(110)", "contact_strains_percent": [1.6, -5.4], "area_angstrom2": 54.9, "formula": "C200Al25F20Ti20", "electron_barrier_eV": 0.76, "hole_barrier_eV": 4.54, "interface_energy_J_per_m2": -4.03, "k_mesh": [4, 4, 1], "largest_force_eV_per_angstrom": 0.087, "relaxation_settled": true, "thickest_mixed_layer_angstrom": 0.0, "contact_atoms": 45, "contact_atoms_over_3.6_angstrom_from_the_semiconductors": 45, "structure_from_the_learned_potential": {"lattice_angstrom": [[-1.259, 6.541, 0.0], [-7.553, -4.361, 0.0], [1.766, -1.351, 38.144]], "species": ["Al", "Al", "Al", "Al", "Al", "Ti", "Ti", "Ti", "Ti", "Ti", "Al", "Al", "Al", "Al", "Al", "F", "F", "F", "F", "F", "F", "F", "F", "F", "F", "C", "C", "C", "C", "C", "C", "C", "C", "C", "C", "C", "C", "C", "C", "C", "C", "C", "C", "C", "C", "C", "C", "C", "C", "C", "C", "C", "C", "C", "C", "C", "C", "C", "C", "C", "C", "C", "C", "C", "C", "C", "C", "C", "C", "C", "C", "C", "C", "C", "C", "C", "C", "C", "C", "C", "C", "C", "C", "C", "C", "C", "C", "C", "C", "C", "C", "C", "C", "C", "C", "C", "C", "C", "C", "C", "C", "C", "C", "C", "C", "C", "C", "C", "C", "C", "C", "C", "C", "C", "C", "C", "C", "C", "C", "C", "C", "C", "C", "C", "C", "C", "C", "C", "C", "C", "C", "C", "C", "C", "C", "C", "C", "C", "C", "C", "C", "C", "C", "C", "C", "C", "C", "C", "C", "C", "C", "C", "C", "C", "C", "C", "C", "C", "C", "C", "C", "C", "C", "C", "C", "C", "C", "C", "C", "C", "C", "C", "C", "C", "C", "C", "C", "C", "C", "C", "C", "C", "C", "C", "C", "C", "C", "C", "C", "C", "C", "C", "C", "C", "C", "C", "C", "C", "C", "C", "C", "C", "C", "C", "C", "C", "C", "C", "C", "C", "C", "C", "C", "C", "C", "C", "C", "C", "C", "C", "C", "C", "C", "C", "C", "F", "F", "F", "F", "F", "F", "F", "F", "F", "F", "Al", "Al", "Al", "Al", "Al", "Ti", "Ti", "Ti", "Ti", "Ti", "Al", "Al", "Al", "Al", "Al", "Ti", "Ti", "Ti", "Ti", "Ti", "Al", "Al", "Al", "Al", "Al", "Ti", "Ti", "Ti", "Ti", "Ti"], "cartesian_positions_angstrom": [[-6.384, 0.696, -15.218], [-1.6, 2.005, -15.217], [-3.614, 3.746, -15.216], [-4.37, -1.05, -15.217], [-8.397, 2.442, -15.216], [-6.008, 3.093, -13.76], [-6.763, -1.696, -13.758], [-1.979, -0.393, -13.754], [-1.224, 4.41, -13.748], [-3.995, 1.344, -13.753], [-1.603, 2.006, -12.43], [-3.62, 3.75, -12.429], [-8.39, 2.452, -12.414], [-4.381, -1.055, -12.408], [-6.384, 0.7, -12.397], [-6.29, 0.723, -9.852], [-5.034, -1.456, -9.853], [-6.287, -3.627, -9.854], [-1.258, 5.086, -9.849], [-5.044, 2.904, -9.848], [-7.544, -1.448, -9.848], [-3.774, 5.098, -9.843], [-1.259, 0.726, -9.84], [-3.784, 0.721, -9.845], [-2.517, 2.908, -9.85], [-1.259, 5.089, -8.464], [-5.038, 2.908, -8.463], [-7.552, -1.452, -8.462], [-3.781, 0.726, -8.464], [-5.033, -1.451, -8.46], [-6.296, -3.633, -8.462], [-6.294, 0.726, -8.454], [-1.259, 0.727, -8.451], [-3.776, 5.091, -8.456], [-2.52, 2.908, -8.454], [-6.291, -0.725, -7.97], [-7.552, 1.455, -7.969], [-5.036, 1.454, -7.971], [-5.036, -2.904, -7.969], [-3.777, -0.726, -7.968], [-1.258, 3.634, -7.965], [-1.257, -0.728, -7.963], [-7.552, -2.907, -7.966], [-3.779, 3.636, -7.967], [-2.52, 1.452, -7.965], [-7.556, 1.451, -6.417], [-6.292, -0.73, -6.418], [-5.036, -2.904, -6.417], [-5.034, 1.453, -6.422], [-1.256, 3.632, -6.416], [-7.549, -2.907, -6.416], [-1.256, -0.724, -6.415], [-3.773, -0.728, -6.419], [-3.774, 3.634, -6.417], [-2.516, 1.451, -6.415], [-7.55, -0.002, -5.907], [-6.294, 2.179, -5.906], [-6.294, -2.179, -5.906], [-3.775, -2.181, -5.902], [-1.257, 2.178, -5.902], [-7.553, -4.36, -5.908], [-2.517, -0.003, -5.904], [-5.033, -0.003, -5.908], [-3.775, 2.179, -5.907], [-2.514, 4.363, -5.904], [-6.291, -2.179, -4.368], [-1.257, 2.18, -4.364], [-7.552, -0.003, -4.366], [-3.776, -2.181, -4.362], [-2.515, -0.003, -4.365], [0.003, 0.001, -4.368], [-5.035, -0.003, -4.367], [-2.518, 4.362, -4.365], [-6.292, 2.179, -4.364], [-3.776, 2.181, -4.366], [-5.033, -1.454, -3.85], [-6.293, 0.725, -3.855], [-2.516, -1.456, -3.852], [-3.776, 0.726, -3.854], [-5.035, 2.906, -3.852], [-1.256, 0.728, -3.852], [-2.516, 2.908, -3.857], [-6.29, -3.633, -3.852], [-7.552, -1.457, -3.852], [-1.259, 5.086, -3.856], [-5.036, -1.454, -2.313], [-6.294, 0.727, -2.313], [-2.518, -1.454, -2.313], [-3.777, 0.727, -2.313], [-5.036, 2.907, -2.313], [-1.259, 0.727, -2.313], [-2.518, 2.907, -2.313], [-6.294, -3.634, -2.313], [-7.553, -1.454, -2.313], [-1.259, 5.088, -2.313], [-3.777, -0.727, -1.799], [-5.036, 1.454, -1.799], [-1.259, -0.727, -1.799], [-2.518, 1.454, -1.799], [-3.777, 3.634, -1.799], [-7.553, -2.907, -1.799], [-1.259, 3.634, -1.799], [-5.036, -2.907, -1.799], [-6.294, -0.727, -1.799], [-7.553, 1.454, -1.799], [-3.777, -0.727, -0.257], [-5.036, 1.454, -0.257], [-1.259, -0.727, -0.257], [-2.518, 1.454, -0.257], [-3.777, 3.634, -0.257], [-7.553, -2.907, -0.257], [-1.259, 3.634, -0.257], [-5.036, -2.907, -0.257], [-6.294, -0.727, -0.257], [-7.553, 1.454, -0.257], [-2.518, 0.0, 0.257], [-3.777, 2.18, 0.257], [-7.553, -4.361, 0.257], [-1.259, 2.18, 0.257], [-2.518, 4.361, 0.257], [-6.294, -2.18, 0.257], [-7.553, 0.0, 0.257], [-3.777, -2.18, 0.257], [-5.036, 0.0, 0.257], [-6.294, 2.18, 0.257], [-2.518, 0.0, 1.799], [-3.777, 2.18, 1.799], [-7.553, -4.361, 1.799], [-1.259, 2.18, 1.799], [-2.518, 4.361, 1.799], [-6.294, -2.18, 1.799], [-7.553, 0.0, 1.799], [-3.777, -2.18, 1.799], [-5.036, 0.0, 1.799], [-6.294, 2.18, 1.799], [-1.259, 0.727, 2.313], [-2.518, 2.907, 2.313], [-6.294, -3.634, 2.313], [-7.553, -1.454, 2.313], [-1.259, 5.088, 2.313], [-5.036, -1.454, 2.313], [-6.294, 0.727, 2.313], [-2.518, -1.454, 2.313], [-3.777, 0.727, 2.313], [-5.036, 2.907, 2.313], [-1.258, 0.727, 3.854], [-2.519, 2.906, 3.852], [-6.295, -3.635, 3.853], [-7.554, -1.453, 3.856], [-1.26, 5.087, 3.854], [-5.037, -1.451, 3.852], [-6.294, 0.725, 3.855], [-2.517, -1.454, 3.86], [-3.778, 0.725, 3.852], [-5.036, 2.907, 3.856], [-3.779, -0.727, 4.366], [-1.261, 3.633, 4.367], [-7.553, -2.907, 4.365], [-5.035, 1.453, 4.363], [-7.554, 1.452, 4.369], [-1.257, -0.725, 4.365], [-3.777, 3.631, 4.368], [-6.295, -0.729, 4.368], [-6.296, 3.636, 4.368], [-2.519, 1.451, 4.369], [-3.775, -0.724, 5.904], [-1.259, 3.634, 5.906], [-3.776, 3.636, 5.905], [-5.034, 1.456, 5.904], [-7.555, 1.455, 5.907], [-7.552, -2.908, 5.904], [-2.517, 5.818, 5.905], [-6.296, 3.638, 5.909], [-2.519, 1.456, 5.905], [-6.295, -0.724, 5.904], [-2.519, 4.363, 6.421], [-3.774, 2.183, 6.418], [-3.775, -2.178, 6.417], [-7.552, 0.003, 6.417], [-2.518, 0.003, 6.419], [-6.296, -2.175, 6.418], [0.002, 0.0, 6.421], [-5.036, 0.0, 6.422], [-6.296, 2.182, 6.419], [-1.259, 2.178, 6.421], [0.0, 0.001, 7.961], [-2.518, 4.363, 7.963], [-5.038, 0.002, 7.963], [-6.295, -2.179, 7.959], [-3.778, 2.183, 7.959], [-2.517, 0.002, 7.961], [-3.776, -2.179, 7.96], [-6.296, 2.18, 7.962], [-7.552, 0.0, 7.961], [-1.259, 2.181, 7.964], [-3.778, 0.728, 8.472], [-3.776, 5.091, 8.471], [-7.554, -1.455, 8.472], [-6.293, 0.73, 8.471], [-7.552, 2.909, 8.466], [-1.258, 0.728, 8.472], [-1.259, 5.089, 8.471], [-5.038, 2.908, 8.47], [-2.518, 2.909, 8.47], [-5.035, -1.451, 8.47], [-3.775, 0.729, 10.019], [-6.293, 0.728, 10.02], [-7.553, -1.45, 10.019], [-3.777, 5.093, 10.02], [-1.258, 5.089, 10.016], [-5.035, 2.907, 10.016], [-7.552, 2.912, 10.016], [-5.036, -1.448, 10.019], [-1.259, 0.73, 10.02], [-2.519, 2.907, 10.021], [-7.552, -2.906, 10.506], [-3.778, -0.722, 10.508], [-3.778, 3.64, 10.506], [-7.553, 1.457, 10.506], [-1.26, 3.636, 10.512], [-5.031, 1.455, 10.513], [-2.515, 5.817, 10.519], [-2.518, 1.456, 10.512], [-6.294, -0.727, 10.514], [-6.291, 3.638, 10.513], [-5.024, 1.466, 11.897], [-2.507, 5.809, 11.906], [-7.546, -2.903, 11.899], [-1.257, 3.634, 11.901], [-6.292, -0.729, 11.896], [-3.773, -0.711, 11.904], [-3.784, 3.643, 11.906], [-7.551, 1.452, 11.903], [-2.52, 1.454, 11.898], [-6.285, 3.639, 11.898], [-3.861, 4.137, 14.433], [-4.613, -0.655, 14.438], [-6.633, 1.092, 14.441], [-7.389, -3.702, 14.445], [-1.853, 2.394, 14.444], [-6.254, 3.489, 15.779], [-7.009, -1.306, 15.781], [-1.47, 4.796, 15.779], [-2.225, -0.006, 15.784], [-4.24, 1.741, 15.782], [-1.847, 2.396, 17.241], [-6.63, 1.09, 17.242], [-4.617, -0.657, 17.242], [-3.862, 4.139, 17.244], [-7.385, -3.707, 17.243], [-1.468, 4.795, 18.673], [-2.224, -0.002, 18.673], [-6.252, 3.486, 18.675], [-4.238, 1.742, 18.674], [-7.007, -1.31, 18.674], [-1.846, 2.397, 20.084], [-3.86, 4.141, 20.084], [-6.63, 1.088, 20.084], [-4.616, -0.656, 20.084], [-7.385, -3.708, 20.085], [-1.468, 4.795, 21.496], [-2.224, -0.002, 21.494], [-6.252, 3.487, 21.494], [-4.238, 1.742, 21.494], [-7.007, -1.31, 21.496]]}, "structure_relaxed_in_r2scan": {"lattice_angstrom": [[-1.259, 6.541, 0.0], [-7.553, -4.361, 0.0], [1.76, -1.335, 39.636]], "species": ["Al", "Al", "Al", "Al", "Al", "Ti", "Ti", "Ti", "Ti", "Ti", "Al", "Al", "Al", "Al", "Al", "F", "F", "F", "F", "F", "F", "F", "F", "F", "F", "C", "C", "C", "C", "C", "C", "C", "C", "C", "C", "C", "C", "C", "C", "C", "C", "C", "C", "C", "C", "C", "C", "C", "C", "C", "C", "C", "C", "C", "C", "C", "C", "C", "C", "C", "C", "C", "C", "C", "C", "C", "C", "C", "C", "C", "C", "C", "C", "C", "C", "C", "C", "C", "C", "C", "C", "C", "C", "C", "C", "C", "C", "C", "C", "C", "C", "C", "C", "C", "C", "C", "C", "C", "C", "C", "C", "C", "C", "C", "C", "C", "C", "C", "C", "C", "C", "C", "C", "C", "C", "C", "C", "C", "C", "C", "C", "C", "C", "C", "C", "C", "C", "C", "C", "C", "C", "C", "C", "C", "C", "C", "C", "C", "C", "C", "C", "C", "C", "C", "C", "C", "C", "C", "C", "C", "C", "C", "C", "C", "C", "C", "C", "C", "C", "C", "C", "C", "C", "C", "C", "C", "C", "C", "C", "C", "C", "C", "C", "C", "C", "C", "C", "C", "C", "C", "C", "C", "C", "C", "C", "C", "C", "C", "C", "C", "C", "C", "C", "C", "C", "C", "C", "C", "C", "C", "C", "C", "C", "C", "C", "C", "C", "C", "C", "C", "C", "C", "C", "C", "C", "C", "C", "C", "C", "C", "C", "C", "C", "C", "C", "F", "F", "F", "F", "F", "F", "F", "F", "F", "F", "Al", "Al", "Al", "Al", "Al", "Ti", "Ti", "Ti", "Ti", "Ti", "Al", "Al", "Al", "Al", "Al", "Ti", "Ti", "Ti", "Ti", "Ti", "Al", "Al", "Al", "Al", "Al", "Ti", "Ti", "Ti", "Ti", "Ti"], "cartesian_positions_angstrom": [[-6.382, 0.686, -16.034], [-1.599, 1.996, -16.028], [-3.611, 3.733, -16.028], [-4.366, -1.065, -16.032], [-8.397, 2.435, -16.031], [-6.01, 3.073, -14.606], [-6.752, -1.7, -14.605], [-1.976, -0.407, -14.597], [-1.209, 4.411, -14.598], [-4.001, 1.318, -14.6], [-1.598, 2.0, -13.296], [-3.612, 3.728, -13.295], [-8.396, 2.443, -13.283], [-4.367, -1.072, -13.282], [-6.381, 0.686, -13.275], [-6.296, 0.733, -9.832], [-5.032, -1.455, -9.831], [-6.287, -3.633, -9.834], [-1.256, 5.084, -9.834], [-5.038, 2.912, -9.836], [-7.557, -1.452, -9.833], [-3.78, 5.082, -9.833], [-1.26, 0.729, -9.83], [-3.778, 0.728, -9.834], [-2.517, 2.907, -9.834], [-1.259, 5.089, -8.473], [-5.036, 2.907, -8.475], [-7.553, -1.453, -8.472], [-3.778, 0.728, -8.473], [-5.035, -1.453, -8.47], [-6.294, -3.634, -8.473], [-6.294, 0.727, -8.47], [-1.259, 0.728, -8.47], [-3.777, 5.087, -8.472], [-2.517, 2.907, -8.473], [-6.294, -0.726, -7.969], [-7.553, 1.454, -7.97], [-5.036, 1.455, -7.969], [-5.036, -2.907, -7.97], [-3.776, -0.726, -7.97], [-1.259, 3.634, -7.971], [-1.26, -0.727, -7.968], [-7.553, -2.907, -7.969], [-3.776, 3.632, -7.97], [-2.519, 1.454, -7.97], [-7.553, 1.454, -6.424], [-6.294, -0.727, -6.422], [-5.035, -2.907, -6.423], [-5.036, 1.454, -6.423], [-1.259, 3.634, -6.424], [-7.553, -2.907, -6.422], [-1.259, -0.727, -6.422], [-3.776, -0.726, -6.422], [-3.777, 3.634, -6.423], [-2.518, 1.454, -6.422], [-7.554, -0.0, -5.909], [-6.295, 2.181, -5.909], [-6.294, -2.181, -5.909], [-3.777, -2.18, -5.909], [-1.259, 2.181, -5.909], [-7.553, -4.361, -5.909], [-2.517, 0.0, -5.909], [-5.036, 0.0, -5.909], [-3.777, 2.18, -5.91], [-2.517, 4.361, -5.909], [-6.295, -2.181, -4.368], [-1.258, 2.181, -4.368], [-7.553, -0.0, -4.368], [-3.778, -2.18, -4.368], [-2.518, 0.001, -4.367], [0.0, -0.0, -4.367], [-5.036, -0.0, -4.367], [-2.518, 4.361, -4.368], [-6.294, 2.18, -4.367], [-3.777, 2.181, -4.368], [-5.036, -1.454, -3.853], [-6.295, 0.727, -3.854], [-2.518, -1.454, -3.854], [-3.777, 0.727, -3.854], [-5.035, 2.907, -3.854], [-1.258, 0.727, -3.854], [-2.518, 2.907, -3.855], [-6.294, -3.635, -3.854], [-7.553, -1.454, -3.854], [-1.259, 5.087, -3.854], [-5.036, -1.454, -2.313], [-6.294, 0.727, -2.313], [-2.518, -1.454, -2.313], [-3.777, 0.727, -2.313], [-5.036, 2.907, -2.313], [-1.259, 0.727, -2.313], [-2.518, 2.907, -2.313], [-6.294, -3.634, -2.313], [-7.553, -1.454, -2.313], [-1.259, 5.088, -2.313], [-3.777, -0.727, -1.799], [-5.036, 1.454, -1.799], [-1.259, -0.727, -1.799], [-2.518, 1.454, -1.799], [-3.777, 3.634, -1.799], [-7.553, -2.907, -1.799], [-1.259, 3.634, -1.799], [-5.036, -2.907, -1.799], [-6.294, -0.727, -1.799], [-7.553, 1.454, -1.799], [-3.777, -0.727, -0.257], [-5.036, 1.454, -0.257], [-1.259, -0.727, -0.257], [-2.518, 1.454, -0.257], [-3.777, 3.634, -0.257], [-7.553, -2.907, -0.257], [-1.259, 3.634, -0.257], [-5.036, -2.907, -0.257], [-6.294, -0.727, -0.257], [-7.553, 1.454, -0.257], [-2.518, 0.0, 0.257], [-3.777, 2.18, 0.257], [-7.553, -4.361, 0.257], [-1.259, 2.18, 0.257], [-2.518, 4.361, 0.257], [-6.294, -2.18, 0.257], [-7.553, 0.0, 0.257], [-3.777, -2.18, 0.257], [-5.036, 0.0, 0.257], [-6.294, 2.18, 0.257], [-2.518, 0.0, 1.799], [-3.777, 2.18, 1.799], [-7.553, -4.361, 1.799], [-1.259, 2.18, 1.799], [-2.518, 4.361, 1.799], [-6.294, -2.18, 1.799], [-7.553, 0.0, 1.799], [-3.777, -2.18, 1.799], [-5.036, 0.0, 1.799], [-6.294, 2.18, 1.799], [-1.259, 0.727, 2.313], [-2.518, 2.907, 2.313], [-6.294, -3.634, 2.313], [-7.553, -1.454, 2.313], [-1.259, 5.088, 2.313], [-5.036, -1.454, 2.313], [-6.294, 0.727, 2.313], [-2.518, -1.454, 2.313], [-3.777, 0.727, 2.313], [-5.036, 2.907, 2.313], [-1.259, 0.727, 3.854], [-2.518, 2.908, 3.853], [-6.294, -3.634, 3.853], [-7.553, -1.454, 3.854], [-1.259, 5.088, 3.853], [-5.036, -1.453, 3.853], [-6.293, 0.727, 3.853], [-2.518, -1.453, 3.853], [-3.777, 0.728, 3.854], [-5.035, 2.907, 3.853], [-3.777, -0.726, 4.367], [-1.259, 3.634, 4.366], [-7.553, -2.908, 4.367], [-5.035, 1.454, 4.367], [-7.553, 1.454, 4.367], [-1.259, -0.727, 4.367], [-3.777, 3.634, 4.366], [-6.294, -0.727, 4.368], [-6.294, 3.634, 4.366], [-2.517, 1.454, 4.367], [-3.777, -0.726, 5.908], [-1.259, 3.634, 5.908], [-3.776, 3.634, 5.908], [-5.035, 1.454, 5.908], [-7.553, 1.453, 5.909], [-7.553, -2.907, 5.908], [-2.518, 5.815, 5.908], [-6.294, 3.635, 5.908], [-2.517, 1.454, 5.908], [-6.294, -0.727, 5.909], [-2.517, 4.36, 6.423], [-3.776, 2.18, 6.422], [-3.776, -2.18, 6.422], [-7.553, -0.001, 6.422], [-2.518, 0.0, 6.421], [-6.294, -2.18, 6.422], [0.0, -0.0, 6.423], [-5.035, -0.0, 6.421], [-6.294, 2.181, 6.422], [-1.259, 2.18, 6.422], [-0.0, -0.0, 7.963], [-2.517, 4.361, 7.963], [-5.035, -0.0, 7.962], [-6.294, -2.181, 7.963], [-3.777, 2.182, 7.962], [-2.517, 0.0, 7.962], [-3.776, -2.18, 7.962], [-6.294, 2.18, 7.963], [-7.554, 0.0, 7.963], [-1.258, 2.18, 7.963], [-3.776, 0.727, 8.476], [-3.776, 5.087, 8.475], [-7.552, -1.454, 8.477], [-6.294, 0.727, 8.475], [-7.553, 2.906, 8.476], [-1.258, 0.726, 8.478], [-1.26, 5.088, 8.477], [-5.036, 2.907, 8.475], [-2.517, 2.908, 8.477], [-5.034, -1.454, 8.476], [-3.776, 0.726, 10.023], [-6.293, 0.726, 10.023], [-7.552, -1.454, 10.024], [-3.777, 5.087, 10.022], [-1.258, 5.086, 10.024], [-5.035, 2.907, 10.022], [-7.554, 2.908, 10.023], [-5.036, -1.453, 10.023], [-1.258, 0.727, 10.025], [-2.517, 2.906, 10.025], [-7.553, -2.907, 10.526], [-3.776, -0.727, 10.524], [-3.776, 3.633, 10.525], [-7.552, 1.453, 10.524], [-1.258, 3.633, 10.527], [-5.035, 1.453, 10.526], [-2.518, 5.813, 10.526], [-2.518, 1.453, 10.527], [-6.294, -0.727, 10.527], [-6.294, 3.634, 10.526], [-5.033, 1.454, 11.886], [-2.52, 5.817, 11.886], [-7.553, -2.9, 11.887], [-1.256, 3.634, 11.888], [-6.299, -0.73, 11.886], [-3.773, -0.727, 11.884], [-3.777, 3.63, 11.887], [-7.552, 1.456, 11.886], [-2.519, 1.454, 11.887], [-6.293, 3.632, 11.887], [-3.862, 4.144, 15.193], [-4.619, -0.65, 15.188], [-6.638, 1.094, 15.19], [-7.396, -3.706, 15.199], [-1.851, 2.4, 15.198], [-6.257, 3.494, 16.498], [-7.008, -1.3, 16.505], [-1.472, 4.8, 16.504], [-2.234, -0.002, 16.504], [-4.248, 1.743, 16.503], [-1.852, 2.402, 17.93], [-6.636, 1.095, 17.931], [-4.622, -0.651, 17.931], [-3.866, 4.145, 17.93], [-7.392, -3.702, 17.932], [-1.474, 4.802, 19.372], [-2.23, 0.004, 19.371], [-6.259, 3.492, 19.372], [-4.245, 1.748, 19.371], [-7.013, -1.305, 19.371], [-1.852, 2.403, 20.768], [-3.866, 4.147, 20.765], [-6.636, 1.095, 20.766], [-4.622, -0.65, 20.764], [-7.392, -3.702, 20.769], [-1.475, 4.801, 22.166], [-2.232, 0.001, 22.163], [-6.257, 3.495, 22.162], [-4.245, 1.747, 22.161], [-7.012, -1.301, 22.164]]}}, {"contact_face": "(110)", "contact_strains_percent": [2.9, -6.6], "area_angstrom2": 54.9, "formula": "C200Al25F20Ti20", "electron_barrier_eV": 0.57, "hole_barrier_eV": 4.72, "interface_energy_J_per_m2": -4.11, "k_mesh": [6, 4, 1], "largest_force_eV_per_angstrom": 0.139, "relaxation_settled": true, "thickest_mixed_layer_angstrom": 0.0, "contact_atoms": 45, "contact_atoms_over_3.6_angstrom_from_the_semiconductors": 45, "structure_from_the_learned_potential": {"lattice_angstrom": [[-5.035, 0.0, 0.0], [-1.259, -10.902, 0.0], [-2.21, 2.807, 38.242]], "species": ["Al", "Al", "Al", "Al", "Al", "Ti", "Ti", "Ti", "Ti", "Ti", "Al", "Al", "Al", "Al", "Al", "F", "F", "F", "F", "F", "F", "F", "F", "F", "F", "C", "C", "C", "C", "C", "C", "C", "C", "C", "C", "C", "C", "C", "C", "C", "C", "C", "C", "C", "C", "C", "C", "C", "C", "C", "C", "C", "C", "C", "C", "C", "C", "C", "C", "C", "C", "C", "C", "C", "C", "C", "C", "C", "C", "C", "C", "C", "C", "C", "C", "C", "C", "C", "C", "C", "C", "C", "C", "C", "C", "C", "C", "C", "C", "C", "C", "C", "C", "C", "C", "C", "C", "C", "C", "C", "C", "C", "C", "C", "C", "C", "C", "C", "C", "C", "C", "C", "C", "C", "C", "C", "C", "C", "C", "C", "C", "C", "C", "C", "C", "C", "C", "C", "C", "C", "C", "C", "C", "C", "C", "C", "C", "C", "C", "C", "C", "C", "C", "C", "C", "C", "C", "C", "C", "C", "C", "C", "C", "C", "C", "C", "C", "C", "C", "C", "C", "C", "C", "C", "C", "C", "C", "C", "C", "C", "C", "C", "C", "C", "C", "C", "C", "C", "C", "C", "C", "C", "C", "C", "C", "C", "C", "C", "C", "C", "C", "C", "C", "C", "C", "C", "C", "C", "C", "C", "C", "C", "C", "C", "C", "C", "C", "C", "C", "C", "C", "C", "C", "C", "C", "C", "C", "C", "C", "C", "C", "C", "C", "C", "C", "F", "F", "F", "F", "F", "F", "F", "F", "F", "F", "Al", "Al", "Al", "Al", "Al", "Ti", "Ti", "Ti", "Ti", "Ti", "Al", "Al", "Al", "Al", "Al", "Ti", "Ti", "Ti", "Ti", "Ti", "Al", "Al", "Al", "Al", "Al", "Ti", "Ti", "Ti", "Ti", "Ti"], "cartesian_positions_angstrom": [[-1.758, -8.681, -17.282], [-5.027, -10.865, -17.284], [-5.276, -4.326, -17.279], [-2.001, -2.147, -17.282], [-3.519, -6.502, -17.279], [-2.511, -10.864, -15.833], [-4.515, -2.146, -15.824], [-4.284, -8.68, -15.824], [-2.757, -4.325, -15.809], [-1.007, -6.502, -15.81], [-1.988, -2.137, -14.432], [-5.029, -10.864, -14.443], [-5.272, -4.321, -14.421], [-1.778, -8.69, -14.432], [-3.531, -6.507, -14.421], [-5.03, -4.356, -11.903], [-3.785, -6.546, -11.901], [-2.53, -8.727, -11.902], [-5.023, -8.715, -11.89], [-3.774, -2.192, -11.896], [-1.254, -2.178, -11.893], [-3.764, -10.879, -11.893], [-2.517, -4.364, -11.897], [-1.252, -6.532, -11.889], [-5.04, 0.006, -11.9], [-1.257, -6.54, -10.508], [-5.037, -8.722, -10.509], [-2.515, -4.363, -10.51], [-3.778, -10.899, -10.506], [-3.78, -2.181, -10.511], [-5.038, -4.356, -10.506], [-3.774, -6.54, -10.503], [-1.259, -2.176, -10.502], [-5.036, 0.002, -10.51], [-2.511, -8.719, -10.507], [-5.034, -5.811, -10.021], [-5.035, -10.175, -10.016], [-3.776, -7.997, -10.018], [-3.776, -3.635, -10.017], [-2.516, -5.816, -10.012], [-1.259, -3.63, -10.016], [-5.035, -1.45, -10.013], [-2.518, -10.174, -10.015], [-1.256, -7.992, -10.011], [-2.521, -1.452, -10.014], [-5.033, -5.815, -8.47], [-5.033, -10.176, -8.471], [-5.036, -1.454, -8.467], [-2.517, -1.455, -8.466], [-2.516, -5.816, -8.465], [-1.26, -7.996, -8.464], [-3.777, -3.636, -8.47], [-1.259, -3.635, -8.468], [-3.774, -7.992, -8.467], [-2.518, -10.171, -8.467], [-5.035, -7.268, -7.956], [-3.774, -5.087, -7.957], [-5.035, -2.908, -7.956], [-1.257, -5.088, -7.957], [-1.254, -9.451, -7.957], [-3.778, -9.447, -7.955], [-2.518, -2.908, -7.96], [-1.259, -0.725, -7.956], [-2.516, -7.267, -7.953], [-3.775, -0.727, -7.96], [-1.257, -5.088, -6.417], [-3.776, -0.728, -6.419], [-5.034, -2.909, -6.417], [-3.778, -5.089, -6.419], [-5.036, -7.266, -6.416], [-1.257, -0.725, -6.416], [-2.517, -2.91, -6.42], [-3.778, -9.444, -6.415], [-1.258, -9.445, -6.417], [-2.517, -7.266, -6.414], [-6.292, -10.9, -5.905], [-3.777, -6.54, -5.9], [-5.035, -4.361, -5.903], [-1.257, -2.183, -5.909], [-2.517, -8.722, -5.9], [-3.776, -2.183, -5.907], [-3.776, -10.9, -5.906], [-2.518, -4.363, -5.905], [-1.257, -6.539, -5.902], [-5.036, -8.718, -5.903], [-5.037, -4.364, -4.363], [-1.257, -2.183, -4.366], [-6.294, -10.9, -4.365], [-2.518, -8.719, -4.362], [-3.776, -2.181, -4.365], [-3.776, -6.538, -4.361], [-3.776, -10.903, -4.365], [-1.258, -6.54, -4.364], [-2.518, -4.362, -4.363], [-5.036, -8.72, -4.362], [-5.035, -1.452, -3.852], [-2.515, -1.455, -3.851], [-5.034, -10.175, -3.848], [-1.26, -7.991, -3.848], [-2.518, -10.173, -3.85], [-3.776, -7.991, -3.848], [-5.036, -5.816, -3.85], [-2.516, -5.816, -3.85], [-3.778, -3.636, -3.851], [-1.257, -3.636, -3.85], [-5.036, -1.454, -2.313], [-2.518, -1.454, -2.313], [-5.036, -10.175, -2.313], [-1.259, -7.995, -2.313], [-2.518, -10.175, -2.313], [-3.777, -7.995, -2.313], [-5.036, -5.814, -2.313], [-2.518, -5.814, -2.313], [-3.777, -3.634, -2.313], [-1.259, -3.634, -2.313], [-3.777, -0.727, -1.799], [-1.259, -0.727, -1.799], [-3.777, -9.448, -1.799], [-5.036, -7.268, -1.799], [-1.259, -9.448, -1.799], [-2.518, -7.268, -1.799], [-3.777, -5.088, -1.799], [-1.259, -5.088, -1.799], [-2.518, -2.907, -1.799], [-5.036, -2.907, -1.799], [-3.777, -0.727, -0.257], [-1.259, -0.727, -0.257], [-3.777, -9.448, -0.257], [-5.036, -7.268, -0.257], [-1.259, -9.448, -0.257], [-2.518, -7.268, -0.257], [-3.777, -5.088, -0.257], [-1.259, -5.088, -0.257], [-2.518, -2.907, -0.257], [-5.036, -2.907, -0.257], [-3.777, -10.902, 0.257], [-1.259, -10.902, 0.257], [-2.518, -8.722, 0.257], [-3.777, -6.541, 0.257], [-5.036, -8.722, 0.257], [-1.259, -6.541, 0.257], [-2.518, -4.361, 0.257], [-5.036, -4.361, 0.257], [-1.259, -2.18, 0.257], [-3.777, -2.18, 0.257], [-3.777, -10.902, 1.799], [-1.259, -10.902, 1.799], [-2.518, -8.722, 1.799], [-3.777, -6.541, 1.799], [-5.036, -8.722, 1.799], [-1.259, -6.541, 1.799], [-2.518, -4.361, 1.799], [-5.036, -4.361, 1.799], [-1.259, -2.18, 1.799], [-3.777, -2.18, 1.799], [-2.518, -10.175, 2.313], [-5.036, -10.175, 2.313], [-1.259, -7.995, 2.313], [-2.518, -5.814, 2.313], [-3.777, -7.995, 2.313], [-5.036, -5.814, 2.313], [-1.259, -3.634, 2.313], [-3.777, -3.634, 2.313], [-5.036, -1.454, 2.313], [-2.518, -1.454, 2.313], [-2.515, -10.174, 3.85], [-5.032, -10.176, 3.851], [-1.254, -7.992, 3.848], [-2.514, -5.812, 3.851], [-3.773, -7.999, 3.851], [-5.027, -5.814, 3.848], [-1.252, -3.628, 3.848], [-3.774, -3.635, 3.853], [-5.034, -1.45, 3.852], [-2.516, -1.452, 3.852], [-5.031, -7.267, 4.364], [-3.775, -0.726, 4.365], [-3.772, -5.087, 4.363], [-2.514, -2.907, 4.362], [-3.773, -9.451, 4.363], [-5.03, -2.904, 4.36], [-1.255, -9.445, 4.36], [-2.515, -7.267, 4.359], [-1.252, -5.085, 4.359], [-1.258, -0.725, 4.361], [-5.028, -7.272, 5.904], [-1.252, -5.09, 5.903], [-2.51, -7.272, 5.901], [-3.768, -5.09, 5.902], [-3.769, -0.732, 5.904], [-5.028, -2.908, 5.901], [-2.513, -2.908, 5.906], [-1.255, -0.728, 5.904], [-3.77, -9.45, 5.903], [-1.253, -9.45, 5.9], [-3.77, -6.543, 6.414], [-5.031, -8.726, 6.413], [-2.511, -4.363, 6.415], [-2.514, -0.001, 6.415], [-3.772, -2.182, 6.418], [-2.51, -8.726, 6.418], [-1.252, -2.182, 6.419], [-1.25, -6.545, 6.417], [-5.027, -4.362, 6.415], [0.008, -0.002, 6.411], [-3.766, -6.542, 7.958], [-2.506, -4.361, 7.96], [-2.513, -8.724, 7.962], [-5.028, -8.724, 7.959], [-3.767, -10.899, 7.963], [-3.767, -2.181, 7.962], [-1.246, -6.545, 7.963], [-5.022, -4.365, 7.96], [-1.245, -2.184, 7.965], [-1.25, -10.907, 7.958], [-2.505, -1.454, 8.446], [-5.031, -10.176, 8.446], [-1.245, -3.638, 8.447], [-1.253, -7.999, 8.45], [-3.771, -7.996, 8.454], [-2.506, -5.816, 8.449], [-5.023, -5.818, 8.454], [-3.765, -3.635, 8.452], [-2.506, -10.177, 8.457], [-5.026, -1.456, 8.459], [-3.772, -7.991, 9.842], [-3.759, -3.626, 9.837], [-2.501, -5.819, 9.839], [-2.513, -10.175, 9.84], [-2.494, -1.454, 9.851], [-5.023, -5.834, 9.848], [-1.259, -7.999, 9.843], [-1.24, -3.632, 9.846], [-5.029, -1.469, 9.843], [-5.026, -10.179, 9.845], [-2.451, -1.521, 12.331], [-5.457, -10.241, 12.333], [-0.699, -3.704, 12.337], [-2.18, -8.06, 12.345], [-3.962, -5.884, 12.347], [-2.945, -10.244, 13.723], [-4.966, -1.519, 13.72], [-3.208, -3.698, 13.727], [-4.705, -8.064, 13.735], [-1.44, -5.879, 13.738], [-2.193, -8.062, 15.189], [-5.467, -10.243, 15.189], [-2.449, -1.518, 15.188], [-3.958, -5.878, 15.19], [-0.688, -3.696, 15.19], [-4.968, -1.518, 16.642], [-2.954, -10.24, 16.642], [-1.442, -5.878, 16.645], [-3.205, -3.697, 16.643], [-4.715, -8.059, 16.644], [-5.472, -10.241, 18.074], [-2.199, -8.059, 18.074], [-0.689, -3.696, 18.076], [-2.451, -1.518, 18.075], [-3.962, -5.877, 18.075], [-4.968, -1.517, 19.508], [-2.954, -10.24, 19.505], [-1.444, -5.877, 19.506], [-3.206, -3.697, 19.509], [-4.717, -8.059, 19.503]]}, "structure_relaxed_in_r2scan": {"lattice_angstrom": [[-5.035, 0.0, 0.0], [-1.259, -10.902, 0.0], [-2.186, 2.816, 40.074]], "species": ["Al", "Al", "Al", "Al", "Al", "Ti", "Ti", "Ti", "Ti", "Ti", "Al", "Al", "Al", "Al", "Al", "F", "F", "F", "F", "F", "F", "F", "F", "F", "F", "C", "C", "C", "C", "C", "C", "C", "C", "C", "C", "C", "C", "C", "C", "C", "C", "C", "C", "C", "C", "C", "C", "C", "C", "C", "C", "C", "C", "C", "C", "C", "C", "C", "C", "C", "C", "C", "C", "C", "C", "C", "C", "C", "C", "C", "C", "C", "C", "C", "C", "C", "C", "C", "C", "C", "C", "C", "C", "C", "C", "C", "C", "C", "C", "C", "C", "C", "C", "C", "C", "C", "C", "C", "C", "C", "C", "C", "C", "C", "C", "C", "C", "C", "C", "C", "C", "C", "C", "C", "C", "C", "C", "C", "C", "C", "C", "C", "C", "C", "C", "C", "C", "C", "C", "C", "C", "C", "C", "C", "C", "C", "C", "C", "C", "C", "C", "C", "C", "C", "C", "C", "C", "C", "C", "C", "C", "C", "C", "C", "C", "C", "C", "C", "C", "C", "C", "C", "C", "C", "C", "C", "C", "C", "C", "C", "C", "C", "C", "C", "C", "C", "C", "C", "C", "C", "C", "C", "C", "C", "C", "C", "C", "C", "C", "C", "C", "C", "C", "C", "C", "C", "C", "C", "C", "C", "C", "C", "C", "C", "C", "C", "C", "C", "C", "C", "C", "C", "C", "C", "C", "C", "C", "C", "C", "C", "C", "C", "C", "C", "C", "F", "F", "F", "F", "F", "F", "F", "F", "F", "F", "Al", "Al", "Al", "Al", "Al", "Ti", "Ti", "Ti", "Ti", "Ti", "Al", "Al", "Al", "Al", "Al", "Ti", "Ti", "Ti", "Ti", "Ti", "Al", "Al", "Al", "Al", "Al", "Ti", "Ti", "Ti", "Ti", "Ti"], "cartesian_positions_angstrom": [[-1.77, -8.694, -18.254], [-5.043, -10.874, -18.255], [-5.294, -4.333, -18.256], [-2.022, -2.152, -18.256], [-3.532, -6.513, -18.255], [-2.526, -10.874, -16.8], [-4.541, -2.152, -16.802], [-4.287, -8.694, -16.8], [-2.777, -4.333, -16.802], [-1.014, -6.514, -16.801], [-2.024, -2.153, -15.455], [-5.044, -10.874, -15.453], [-5.295, -4.332, -15.454], [-1.769, -8.694, -15.451], [-3.531, -6.513, -15.454], [-5.035, -4.358, -11.89], [-3.778, -6.536, -11.893], [-2.517, -8.713, -11.892], [-5.032, -8.722, -11.893], [-3.779, -2.18, -11.891], [-1.253, -2.178, -11.893], [-3.773, -10.901, -11.896], [-2.516, -4.365, -11.888], [-1.253, -6.54, -11.887], [-5.036, -0.006, -11.891], [-1.256, -6.54, -10.528], [-5.033, -8.72, -10.534], [-2.515, -4.362, -10.528], [-3.774, -10.9, -10.535], [-3.776, -2.182, -10.531], [-5.034, -4.358, -10.53], [-3.776, -6.538, -10.531], [-1.258, -2.179, -10.533], [-5.034, -0.0, -10.531], [-2.519, -8.72, -10.533], [-5.034, -5.812, -10.026], [-5.034, -10.173, -10.031], [-3.776, -7.992, -10.028], [-3.774, -3.635, -10.028], [-2.516, -5.816, -10.028], [-1.258, -3.632, -10.027], [-5.034, -1.454, -10.028], [-2.516, -10.173, -10.028], [-1.258, -7.995, -10.03], [-2.518, -1.451, -10.03], [-5.035, -5.814, -8.48], [-5.035, -10.175, -8.484], [-5.035, -1.454, -8.482], [-2.519, -1.453, -8.484], [-2.516, -5.812, -8.482], [-1.257, -7.995, -8.483], [-3.777, -3.633, -8.482], [-1.259, -3.633, -8.481], [-3.775, -7.995, -8.482], [-2.518, -10.176, -8.482], [-5.034, -7.268, -7.968], [-3.776, -5.086, -7.966], [-5.036, -2.907, -7.966], [-1.258, -5.086, -7.966], [-1.259, -9.449, -7.97], [-3.776, -9.448, -7.968], [-2.518, -2.906, -7.967], [-1.259, -0.727, -7.968], [-2.516, -7.267, -7.97], [-3.777, -0.726, -7.968], [-1.258, -5.087, -6.423], [-3.776, -0.726, -6.425], [-5.036, -2.906, -6.423], [-3.777, -5.086, -6.423], [-5.034, -7.268, -6.425], [-1.259, -0.728, -6.425], [-2.518, -2.907, -6.424], [-3.776, -9.449, -6.424], [-1.258, -9.447, -6.426], [-2.517, -7.266, -6.426], [-6.295, -10.901, -5.913], [-3.776, -6.54, -5.91], [-5.036, -4.359, -5.907], [-1.26, -2.18, -5.908], [-2.517, -8.719, -5.912], [-3.776, -2.179, -5.908], [-3.776, -10.902, -5.908], [-2.517, -4.36, -5.909], [-1.258, -6.541, -5.909], [-5.035, -8.722, -5.909], [-5.036, -4.359, -4.366], [-1.259, -2.18, -4.366], [-6.295, -10.902, -4.371], [-2.518, -8.72, -4.37], [-3.777, -2.182, -4.368], [-3.778, -6.541, -4.368], [-3.776, -10.902, -4.367], [-1.259, -6.541, -4.368], [-2.519, -4.362, -4.368], [-5.035, -8.722, -4.367], [-5.035, -1.452, -3.854], [-2.519, -1.454, -3.854], [-5.036, -10.176, -3.855], [-1.259, -7.995, -3.855], [-2.517, -10.174, -3.855], [-3.776, -7.994, -3.855], [-5.036, -5.814, -3.854], [-2.518, -5.816, -3.854], [-3.776, -3.634, -3.854], [-1.261, -3.634, -3.854], [-5.036, -1.454, -2.313], [-2.518, -1.454, -2.313], [-5.036, -10.175, -2.313], [-1.259, -7.995, -2.313], [-2.518, -10.175, -2.313], [-3.777, -7.995, -2.313], [-5.036, -5.814, -2.313], [-2.518, -5.814, -2.313], [-3.777, -3.634, -2.313], [-1.259, -3.634, -2.313], [-3.777, -0.727, -1.799], [-1.259, -0.727, -1.799], [-3.777, -9.448, -1.799], [-5.036, -7.268, -1.799], [-1.259, -9.448, -1.799], [-2.518, -7.268, -1.799], [-3.777, -5.088, -1.799], [-1.259, -5.088, -1.799], [-2.518, -2.907, -1.799], [-5.036, -2.907, -1.799], [-3.777, -0.727, -0.257], [-1.259, -0.727, -0.257], [-3.777, -9.448, -0.257], [-5.036, -7.268, -0.257], [-1.259, -9.448, -0.257], [-2.518, -7.268, -0.257], [-3.777, -5.088, -0.257], [-1.259, -5.088, -0.257], [-2.518, -2.907, -0.257], [-5.036, -2.907, -0.257], [-3.777, -10.902, 0.257], [-1.259, -10.902, 0.257], [-2.518, -8.722, 0.257], [-3.777, -6.541, 0.257], [-5.036, -8.722, 0.257], [-1.259, -6.541, 0.257], [-2.518, -4.361, 0.257], [-5.036, -4.361, 0.257], [-1.259, -2.18, 0.257], [-3.777, -2.18, 0.257], [-3.777, -10.902, 1.799], [-1.259, -10.902, 1.799], [-2.518, -8.722, 1.799], [-3.777, -6.541, 1.799], [-5.036, -8.722, 1.799], [-1.259, -6.541, 1.799], [-2.518, -4.361, 1.799], [-5.036, -4.361, 1.799], [-1.259, -2.18, 1.799], [-3.777, -2.18, 1.799], [-2.518, -10.175, 2.313], [-5.036, -10.175, 2.313], [-1.259, -7.995, 2.313], [-2.518, -5.814, 2.313], [-3.777, -7.995, 2.313], [-5.036, -5.814, 2.313], [-1.259, -3.634, 2.313], [-3.777, -3.634, 2.313], [-5.036, -1.454, 2.313], [-2.518, -1.454, 2.313], [-2.518, -10.175, 3.854], [-5.033, -10.176, 3.855], [-1.256, -7.996, 3.854], [-2.515, -5.816, 3.854], [-3.776, -7.993, 3.854], [-5.035, -5.814, 3.854], [-1.258, -3.635, 3.854], [-3.774, -3.635, 3.854], [-5.034, -1.455, 3.855], [-2.516, -1.454, 3.854], [-5.034, -7.267, 4.369], [-3.775, -0.728, 4.37], [-3.775, -5.089, 4.368], [-2.516, -2.907, 4.371], [-3.775, -9.446, 4.368], [-5.034, -2.909, 4.369], [-1.258, -9.45, 4.368], [-2.516, -7.27, 4.368], [-1.258, -5.088, 4.371], [-1.257, -0.726, 4.369], [-5.034, -7.269, 5.911], [-1.258, -5.088, 5.914], [-2.517, -7.266, 5.91], [-3.775, -5.086, 5.911], [-3.775, -0.725, 5.912], [-5.035, -2.909, 5.912], [-2.516, -2.906, 5.914], [-1.258, -0.729, 5.912], [-3.777, -9.45, 5.911], [-1.258, -9.45, 5.91], [-3.776, -6.54, 6.426], [-5.036, -8.723, 6.426], [-2.517, -4.36, 6.428], [-2.516, -0.0, 6.427], [-3.777, -2.18, 6.427], [-2.517, -8.721, 6.422], [-1.257, -2.181, 6.429], [-1.258, -6.543, 6.426], [-5.034, -4.362, 6.428], [-0.0, -0.0, 6.428], [-3.775, -6.542, 7.973], [-2.517, -4.359, 7.975], [-2.514, -8.722, 7.97], [-5.034, -8.722, 7.972], [-3.776, -10.904, 7.972], [-3.776, -2.179, 7.974], [-1.26, -6.542, 7.973], [-5.032, -4.361, 7.974], [-1.256, -2.18, 7.975], [-1.259, -10.901, 7.975], [-2.516, -1.456, 8.476], [-5.034, -10.176, 8.474], [-1.257, -3.635, 8.475], [-1.256, -7.995, 8.476], [-3.774, -7.997, 8.474], [-2.518, -5.812, 8.476], [-5.036, -5.816, 8.475], [-3.775, -3.632, 8.477], [-2.518, -10.175, 8.474], [-5.034, -1.452, 8.476], [-3.78, -7.995, 9.835], [-3.771, -3.633, 9.838], [-2.51, -5.813, 9.836], [-2.518, -10.175, 9.834], [-2.515, -1.452, 9.838], [-5.027, -5.815, 9.837], [-1.25, -7.996, 9.838], [-1.259, -3.641, 9.836], [-5.037, -1.451, 9.838], [-5.039, -10.171, 9.836], [-2.445, -1.517, 13.255], [-5.467, -10.237, 13.256], [-0.682, -3.698, 13.256], [-2.195, -8.057, 13.26], [-3.954, -5.877, 13.259], [-2.95, -10.238, 14.604], [-4.963, -1.516, 14.601], [-3.199, -3.697, 14.604], [-4.712, -8.057, 14.606], [-1.437, -5.877, 14.606], [-2.194, -8.058, 16.059], [-5.468, -10.238, 16.058], [-2.445, -1.516, 16.058], [-3.956, -5.877, 16.059], [-0.682, -3.696, 16.058], [-4.963, -1.516, 17.519], [-2.95, -10.238, 17.52], [-1.438, -5.877, 17.52], [-3.2, -3.697, 17.52], [-4.712, -8.058, 17.52], [-5.467, -10.238, 18.939], [-2.194, -8.058, 18.939], [-0.683, -3.697, 18.939], [-2.446, -1.516, 18.939], [-3.956, -5.877, 18.939], [-4.963, -1.516, 20.357], [-2.95, -10.238, 20.358], [-1.438, -5.877, 20.358], [-3.2, -3.697, 20.358], [-4.712, -8.057, 20.358]]}}], "notes_on_the_results": {"notes": ["the search could add or remove atoms at the chemical potentials given, as if from a reservoir, and the interface energy includes what that gained; had the two crystals been their only source, with pure elements left over, the same cells would give −3.80 J/m², or less if those elements reacted in turn"]}, "run_times": ["structure search with the learned potential PET-MAD, 3 runs (196 to 265 atoms): 1,276 to 2,236 s each on 16 vCPUs (AMD EPYC).", "r²SCAN relaxation in our DFT code, 3 runs (196 to 265 atoms): 613 to 1,542 s each on 16 vCPUs (Intel Xeon).", "r²SCAN single point in our DFT code, 3 runs (196 to 265 atoms): 1,413 to 2,305 s each on 16 vCPUs (Intel Xeon)."]}